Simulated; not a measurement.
{"formula": "P", "space_group": "P-1", "property": "point defect", "of": {"defect": "interstitial P"}, "method": {"name": "HSE06 supercell at one k-point, with the atoms held where r²SCAN+rVV10 left them after a search in PBEsol, and corrected for its size", "program": "VASP 6.6.1, with our DFT code for the band gap and the permittivities, and pydefect 0.10.1 for the correction"}, "notes": ["Charges from +3 to −3 were calculated, in a supercell of 84 atoms whose images lie 12.4 Å apart. There, at one mean-value k-point, away from Γ, VASP relaxed 27 defect structures with PBEsol, and then, with r²SCAN+rVV10, the best at each charge that the defect held. A relaxation stops, often at its first step in the second functional, once it is predicted to gain under 4 meV more in the first or 8 meV in the second, and that gain is counted. One that runs out of steps may have up to 50 meV left. The size correction (after Kumagai and Oba) uses a static permittivity of 6.2 to 10.4 by axis.", "Only its likeliest places were calculated, so a lower one may have been missed. Only the nearest neighbours are listed, so longer bonds may be left out.", "The remaining notes are on the crystal's structure and ground state.", "The gap in r²SCAN+rVV10 is typically 20 to 30% too narrow, by our tests."], "caution": "Some of these results are doubtful; see the notes after them.", "values": {"host_band_gap_eV": 2.34, "stable_charges": [1, -1], "further_charges_may_be_stable": true, "transition_levels": [{"charges": "+1/-1", "above_valence_band_eV": 1.14, "below_conduction_band_eV": 1.2}]}, "structure": {"cell": {"a": 7.134, "b": 11.684, "c": 12.376, "alpha": 105.01, "beta": 107.13, "gamma": 96.34}, "sites": [["P", "2i", 0.0042, 0.4296, 0.3366], ["P", "2i", 0.0362, 0.9495, 0.4209], ["P", "2i", 0.0379, 0.1029, 0.3457], ["P", "2i", 0.0369, 0.4732, 0.7955], ["P", "2i", 0.0467, 0.9887, 0.8463], ["P", "2i", 0.0822, 0.4172, 0.0656], ["P", "2i", 0.1193, 0.8342, 0.9082], ["P", "2i", 0.181, 0.2699, 0.1344], ["P", "2i", 0.2305, 0.6585, 0.3328], ["P", "2i", 0.2344, 0.8273, 0.6478], ["P", "2i", 0.2422, 0.7243, 0.7733], ["P", "2i", 0.2506, 0.1858, 0.6565], ["P", "2i", 0.2574, 0.7756, 0.2233], ["P", "2i", 0.2898, 0.3689, 0.3291], ["P", "2i", 0.2981, 0.2406, 0.8481], ["P", "2i", 0.3635, 0.0808, 0.9054], ["P", "2i", 0.3842, 0.6705, 0.089], ["P", "2i", 0.4038, 0.499, 0.129], ["P", "2i", 0.4627, 0.5449, 0.3249], ["P", "2i", 0.4889, 0.9737, 0.7723], ["P", "2i", 0.489, 0.0825, 0.65]], "relaxed_in": "r²SCAN+rVV10", "starting_structure": "a calculated one from the Materials Project"}, "ground_state": {"method": "r²SCAN+rVV10", "program": "our DFT code", "energy_above_hull_meV_per_atom": 0, "magnetic_order": "none"}, "notes_on_the_results": {"notes": ["VASP then ran HSE06 on four of the defect's structures and on the perfect cell, with the atoms held. Those are the states that were stable in r²SCAN or might become so, and the hybrid hasn't tested any other charge. The valence-band top is the perfect cell's highest level, moved by r²SCAN's step from its k-point to the true top, and the gap of 2.3 eV is HSE06's by our DFT code.", "As the Fermi level rises through the gap, the defect's charge goes from +1 to −1. (+1/−1) lies 1.14 eV above the valence-band top and 1.20 eV below the conduction-band bottom. It takes more than one electron at once, but there the charge 0 lies 0.08 eV higher, so near that a negative U isn't shown.", "Counting from the valence-band top, the study from r²SCAN+rVV10's energies, in the same gap, has (+1/0) at 1.10 eV; (0/−1) at 1.12 eV.", "At a charge of −1, it has 2 P at 2.14 Å. At a charge of +1, it has 2 P at 2.17 Å.", "At a charge of +3 at least one starting structure didn't settle, or rearranged the whole cell, and is left out."], "on_the_method": {"known_error": "This sort of defect wasn't checked systematically, but donors' levels deeper than 0.1 eV were 0.3 eV from measured ones on average, and anion vacancies' 0.5 eV."}}, "run_times": {"this_property": ["Our DFT code, r²SCAN single point, 2 runs (42 atoms): 10 s (12 k-points) and 19 s (48 k-points) on 16 vCPUs (AMD EPYC).", "Our DFT code, r²SCAN single point with band energies, 4 runs (42 atoms, 12 k-points): from 16 s (bands at 15 k-points) to 51 s (bands at 74 k-points) on 16 vCPUs (AMD EPYC), summing to 2.4 min.", "Our DFT code, HSE06 single point with band energies (42 atoms, 6 k-points, bands at 8 k-points): 7.3 min on 32 vCPUs (AMD EPYC).", "Our DFT code, r²SCAN single point with band energies (42 atoms, 24 k-points, bands at 4 k-points): 14 s on 16 vCPUs (AMD EPYC).", "Our DFT code, r²SCAN DFPT Γ-point phonons, permittivity and Born charges with their ground state (42 atoms, 24 k-points, further k-points of its own for the field's response): 6.0 min on 16 vCPUs (AMD EPYC).", "pydefect, finite-size charge corrections, 34 runs: 2 to 4 s each on 4 vCPUs, summing to 1.8 min.", "Its runs, timed or not, include those on the perfect crystal, and the semilocal search for the defect's structures."]}}